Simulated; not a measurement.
{"guest": "Ag", "face": "δ-Ni₂Si(100)", "about": "Ag in place of Ni, from the face inwards. That bears on whether it gathers at the face of a growing film of Ni2Si, or is buried in it. The face was cut from the crystal with a = 5.02, b = 3.71, c = 7.04 Å, with Ni outermost.", "method": "Plane-wave PAW DFT in VASP 6.6.1, with its usual datasets at 450 eV. rev-vdW-DF2 made the structures, from the proposals of the learned potential PET-MAD. RPBE, BEEF-vdW and r²SCAN+rVV10 are single points on those, with all lengths scaled to each one's own lattice. The face is an ideal one, in a small cell with no other defect, and energies are electronic unless they say otherwise. The slab is Ni40Si20, 11.9 Å thick with its lowest 24 atoms held, in a cell of 0.52 nm² by 25.6 Å. Its k-mesh is 3×3 for structures and 4×5 shifted for energies, which are extrapolated from a Gaussian smearing of 0.2 eV, and have a dipole correction. The slab's runs have no spin, and each state was tested for a magnet from one start in rev-vdW-DF2. As the clean slab relaxed, an atom moved by 0.44 Å from the ideal cut. Against rev-vdW-DF2's, lengths are +1.2% in RPBE, +0.7% in BEEF-vdW, -0.9% in r²SCAN+rVV10. The guest is counted from solid Ag, and the atom that it replaces from ferromagnetic solid Ni, which needn't be in equilibrium with this compound.", "search": "One Ni atom was replaced in each of 4 of its planes, which belong to 2 unlike sublattices. Energies are compared within each. At each site, PET-MAD relaxed 32 starts up to 1.5 Å off the site, and DFT the lowest one or two that stayed within 2.4 Å of it and left the other atoms on theirs. Any structure in which whole planes of the film had slid was set aside, even if lower, since these values are for the unfaulted film. The guest may be lower between the atoms, on top of the face, or where a neighbour has filled the site, none of which is sought here, and nor is any barrier.", "known_errors": ["Our check against measurements, mostly quoted ones, had only lone atoms in pure metals, with no halogen and only two on a lattice site. It added the interstitials' zero-point energies. For the deepest H's energy against the enthalpy of solution in the bulk, in 14 cases (H), rev-vdW-DF2 was off by a mean 0.11 eV (24% of their mean size), and by 21% in the changes between them, which met our mark. The first figure is 42% in RPBE, 52% in BEEF-vdW and 23% in r²SCAN+rVV10. For the face's state against the deepest, beside the enthalpy of segregation, in 15 cases (C, S, Si and H), rev-vdW-DF2 was off by a mean 0.29 eV (23% of their mean size), and by 56% in the changes between them, which missed our mark. The first figure is 25% in RPBE, 25% in BEEF-vdW and 30% in r²SCAN+rVV10. Those on a lattice site were off by 0.70 eV (50%) and 0.75 eV (79%), against measurements that we had marked beforehand as weak.", "In random samples, the differences between a case's states and tops moved by a mean 0.01 eV (1% of their mean size) and at most 0.10 eV, in 174 cases, with two more k-points each way in rev-vdW-DF2. Lone atoms' formation energies then moved by a mean 0.01 eV (1% of their mean size) and at most 0.14 eV, in 171 cases. The Bader charges' grid wasn't tested.", "Our DFT code, a second code with its own datasets, differed on the energies between states and tops by a mean 0.02 eV (1% of their mean size) and at most 0.14 eV, in 122 cases, and in r²SCAN+rVV10 by a mean 0.02 eV (1% of their mean size) and at most 0.15 eV, in 122 cases. It didn't repeat the formation energies.", "On lattice sites, a larger slab moved those differences in rev-vdW-DF2 by a mean 0.11 eV (13% of their mean size) and at most 0.53 eV, in 18 cases, and the formation energies by a mean 0.09 eV (5% of their mean size) and at most 0.59 eV, in 20 cases.", "Between the atoms, a larger slab moved those differences in rev-vdW-DF2 by a mean 0.08 eV (4% of their mean size) and at most 0.37 eV, in 9 cases, and the formation energies by a mean 0.05 eV (4% of their mean size) and at most 0.20 eV, in 9 cases.", "With three times the starts, on the same potential, 1 of 119 states and 1 of 15 tops were new or over 0.05 eV lower."], "sites": [{"site_under_the_outermost_atoms_Å": 0.0, "sublattice": "A", "the_guest_lies": "in the site", "formation_energy_eV": {"rev-vdW-DF2": 0.34, "RPBE": 0.31, "BEEF-vdW": 0.36, "r²SCAN+rVV10": 0.37, "range": "0.06 eV, 17% of their mean size", "signs": "agree"}, "energy_over_that_at_4.4_Å_eV": {"rev-vdW-DF2": -1.3, "RPBE": -1.37, "BEEF-vdW": -1.45, "r²SCAN+rVV10": -1.48, "range": "0.18 eV, 13% of their mean size", "signs": "agree"}, "in_rev-vdW-DF2": {"move_off_the_site_Å": 0.45, "height_over_the_clean_face's_outermost_atoms_Å": 0.45, "nearest_neighbours_Å": {"Si": [2.52, 2.58, 2.58], "Ni": [2.69, 2.69, 2.79, 2.88]}, "bader_charge_e": -0.07, "largest_move_of_a_film_atom_Å": 0.17, "it_and_its_neighbours_Å": "Ag 0.00 0.00 0.45; Si -2.00 -1.05 -0.67; Si 2.02 -1.06 -0.76; Si 0.26 2.27 -0.76; Ni -0.01 -2.07 -1.27; Ni -1.72 1.16 -1.27; Ni 2.26 1.19 -0.67; Ni 0.60 0.32 -2.34"}}, {"site_under_the_outermost_atoms_Å": 0.7, "sublattice": "B", "the_guest_lies": "beside or over the vacancy, rather than in it", "formation_energy_eV": {"rev-vdW-DF2": 0.74, "RPBE": 0.67, "BEEF-vdW": 0.74, "r²SCAN+rVV10": 0.8, "range": "0.13 eV, 18% of their mean size", "signs": "agree"}, "energy_over_that_at_3.8_Å_eV": {"rev-vdW-DF2": -1.2, "RPBE": -1.31, "BEEF-vdW": -1.37, "r²SCAN+rVV10": -1.34, "range": "0.17 eV, 13% of their mean size", "signs": "agree"}, "in_rev-vdW-DF2": {"move_off_the_site_Å": 0.91, "height_over_the_clean_face's_outermost_atoms_Å": 0.22, "nearest_neighbours_Å": {"Si": [2.45, 2.53, 2.53], "Ni": [2.67, 2.79, 2.79]}, "bader_charge_e": -0.16, "largest_move_of_a_film_atom_Å": 0.18, "it_and_its_neighbours_Å": "Ag 0.00 0.00 0.22; Si 2.03 1.07 -0.65; Si -0.41 -2.32 -0.70; Si -2.15 0.97 -0.70; Ni -2.36 -1.24 0.00; Ni 1.57 -1.13 -1.79; Ni -0.05 1.94 -1.79"}}, {"site_under_the_outermost_atoms_Å": 3.8, "sublattice": "B", "the_guest_lies": "in the site", "formation_energy_eV": {"rev-vdW-DF2": 1.94, "RPBE": 1.98, "BEEF-vdW": 2.1, "r²SCAN+rVV10": 2.14, "range": "0.20 eV, 10% of their mean size", "signs": "agree"}, "in_rev-vdW-DF2": {"move_off_the_site_Å": 0.13, "height_over_the_clean_face's_outermost_atoms_Å": -3.65, "nearest_neighbours_Å": {"Si": [2.43, 2.45, 2.45, 2.54], "Ni": [2.62, 2.62, 2.68, 2.68, 2.68, 2.71, 2.79, 2.79]}, "bader_charge_e": -0.36, "largest_move_of_a_film_atom_Å": 0.26, "it_and_its_neighbours_Å": "Ag 0.00 0.00 -3.65; Si -2.15 -1.14 -3.55; Si 0.20 2.35 -2.98; Si 2.05 -1.17 -2.98; Si -0.33 -0.17 -6.15; Ni -1.83 1.30 -2.29; Ni 0.05 -2.24 -2.29; Ni -0.11 2.04 -5.38; Ni 1.62 -1.24 -5.38; Ni 2.29 1.21 -4.36; Ni 1.74 0.91 -1.78; Ni -2.38 0.85 -4.82; Ni -0.64 -2.45 -4.82"}}, {"site_under_the_outermost_atoms_Å": 4.4, "sublattice": "A", "the_guest_lies": "in the site", "formation_energy_eV": {"rev-vdW-DF2": 1.65, "RPBE": 1.69, "BEEF-vdW": 1.82, "r²SCAN+rVV10": 1.85, "range": "0.20 eV, 11% of their mean size", "signs": "agree"}, "in_rev-vdW-DF2": {"move_off_the_site_Å": 0.09, "height_over_the_clean_face's_outermost_atoms_Å": -4.3, "nearest_neighbours_Å": {"Si": [2.5, 2.5, 2.59, 2.72, 2.72], "Ni": [2.59, 2.59, 2.63, 2.68, 2.71, 2.71, 2.72, 2.73]}, "bader_charge_e": -0.2, "largest_move_of_a_film_atom_Å": 0.3, "it_and_its_neighbours_Å": "Ag 0.00 0.00 -4.30; Si -0.37 2.00 -5.75; Si 1.45 -1.43 -5.75; Ni 1.72 -1.20 -2.79; Ni -0.02 2.10 -2.79; Si 2.09 1.10 -3.24; Ni -2.26 -1.19 -3.68; Ni -0.62 -0.33 -6.89; Ni -2.35 0.88 -5.31; Ni -0.60 -2.44 -5.31; Si -2.10 1.03 -2.92; Si -0.34 -2.31 -2.92; Ni 1.62 0.85 -6.31; Ni -0.62 -0.33 -1.66"}}], "doubts": ["Some of these results are doubtful; see the notes after them."], "notes_on_the_results": {"doubts": ["The clean slab may be a magnet, as its test with spin gave no usable energy."]}, "run_times": ["rev-vdW-DF2 single points on a crystal at several volumes in VASP, 3 runs (1 to 12 atoms): 347 to 1,033 s each on 16 vCPUs (AMD EPYC).", "RPBE single points on a crystal at several volumes in VASP, 3 runs (1 to 12 atoms): 27 to 621 s each on 16 vCPUs (AMD EPYC).", "BEEF-vdW single points on a crystal at several volumes in VASP, 3 runs (1 to 12 atoms): 380 to 1,097 s each on 16 vCPUs (AMD EPYC).", "r²SCAN+rVV10 single points on a crystal at several volumes in VASP, 3 runs (1 to 12 atoms): 106 to 1,146 s each on 16 vCPUs (AMD EPYC).", "a search with the learned potential PET-MAD, 5 runs (60 atoms): 59 to 80 s each on 16 vCPUs (AMD EPYC).", "rev-vdW-DF2 relaxation of a slab in VASP, with the learned potential PET-MAD choosing the steps, 6 runs (60 atoms): 505 to 1,276 s each on 16 vCPUs (AMD EPYC, Intel Xeon).", "rev-vdW-DF2 single point on a slab in VASP, with Bader's charges by critic2, 5 runs (60 atoms): 460 to 630 s each on 16 vCPUs (AMD EPYC, Intel Xeon).", "RPBE, BEEF-vdW and r²SCAN+rVV10 single points on a slab in VASP, 5 runs (60 atoms): 2,151 to 3,852 s each on 16 vCPUs (AMD EPYC, Intel Xeon).", "rev-vdW-DF2 test for spin in VASP, 5 runs (60 atoms): 5,387 to 9,634 s each on 16 vCPUs (AMD EPYC, Intel Xeon)."]}